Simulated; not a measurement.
{"formula": "Ba6Si2I3Br", "space_group": "C2/m", "property": "Bader charges", "method": {"name": "r²SCAN+rVV10, with Bader's analysis of the density", "program": "our DFT code", "known_error": "In our tests on over 100 crystals, our DFT code's and VASP's mean charges of an element differed by 0.01 e in the median, and by about 0.3 e at most, in perchlorates, where our DFT code's match a calculation with all the electrons."}, "notes": ["A Bader charge is not an oxidation state: in a salt it's usually smaller, and in an alloy it also counts how the atoms share the space.", "Our own script averages the atoms' charges, and gives any maximum of the density on a bond between two like atoms of a non-metal or metalloid to those atoms.", "Electrons between the atoms, as in an electride, count as an atom's unless the density has a maximum there.", "The values leave out spin–orbit coupling."], "caution": "The crystal's structure or ground state is in some doubt; see the notes after the results.", "values": {"mean_charges_e": {"Ba": 1.28, "Si": -2.11, "I": -0.86, "Br": -0.87}, "mean_basin_volumes_Å3": {"Ba": 31.9, "Si": 52.2, "I": 55.7, "Br": 42.5}}, "structure": {"cell": {"a": 21.691, "b": 4.862, "c": 9.937, "beta": 105.26}, "sites": [["Ba", "4i", 0.1685, 0, 0.6129], ["Ba", "4i", 0.1767, 0, 0.0548], ["Ba", "4i", 0.4845, 0, 0.2536], ["Si", "4i", 0.3391, 0, 0.1804], ["I", "2a", 0, 0, 0], ["I", "4i", 0.3413, 0, 0.6723], ["Br", "2c", 0, 0, 0.5]], "relaxed_in": "r²SCAN+rVV10", "starting_structure": "a calculated one from the Alexandria database"}, "ground_state": {"method": "r²SCAN+rVV10", "program": "our DFT code", "energy_above_hull_meV_per_atom": 33, "magnetic_order": "none"}, "notes_on_the_results": {"notes": ["The remaining notes are on the crystal's structure and ground state.", "The ground state's bands, in r²SCAN+rVV10, touch or overlap only slightly, and that functional can close a real gap."]}, "run_times": {"this_property": ["Our DFT code, r²SCAN+rVV10 single point with Bader charges (12 atoms, 200 k-points): 34 s on 16 vCPUs (Intel Xeon)."]}}